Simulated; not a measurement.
{"formula": "Mn2TiS6", "space_group": "P-3m1", "property": "dielectric response", "method": {"name": "PBEsol+U (U = 3.9 eV on Mn) perturbation theory, at 0 K", "program": "dft", "known_error": "In our tests of PBEsol on magnetic insulators, nearly all with a U, the electronic permittivity was typically 17% above the measured one (17 crystals, whose mean errors ran from 5 to 40%), and the static one typically 15% off, mostly too high, and at worst by about 43% (19, many measured at room temperature), but no tested crystal was made of layers or chains."}, "notes": ["The remaining notes are on the crystal's structure and ground state.", "r²SCAN+rVV10 can choose the wrong magnetic order, or give one to a crystal that really has none."], "caution": "The crystal's structure or ground state is in some doubt; see the notes after the results.", "structure": {"cell": {"a": 3.378, "c": 16.935}, "sites": [["Mn", "2c", 0, 0, 0.3349], ["Ti", "1a", 0, 0, 0], ["S", "2d", "1/3", "2/3", 0.0838], ["S", "2d", "1/3", "2/3", 0.4115], ["S", "2d", "1/3", "2/3", 0.7418]], "relaxed_in": "r²SCAN+rVV10", "starting_structure": "a calculated one, made by putting other elements into a structure from the Materials Project or the Crystallography Open Database and relaxing it with the learned potential PET-OMat"}, "values": {"static_permittivity": null, "electronic_permittivity": null, "ionic_permittivity": null, "refractive_index": null, "principal_refractive_indices": null, "birefringence": null, "reflectance_below_the_gap": null, "electronic_polarisability_Å3_per_formula_unit": null, "static_permittivity_tensor": null, "electronic_permittivity_tensor": null, "born_charges_e": null, "infrared_active_frequencies_cm-1": null, "permittivity_that_each_adds": null, "other_optical_frequencies_cm-1": null, "highest_polar_longitudinal_frequency_cm-1": null}, "ground_state": {"method": "r²SCAN+rVV10", "program": "dft", "energy_above_hull_meV_per_atom": 1, "magnetic_order": "ferromagnetic", "kind_of_order_is_decided_in_this_method": false}, "notes_on_the_results": {"notes": ["No permittivity is given. In r²SCAN+rVV10 the gap is under 0.3 eV, so the crystal was relaxed again in PBEsol+U, with a U of 3.9 eV on Mn. These results are for that crystal, and the structure that is given is the one from which it began. The new cell is 2.2% smaller. In PBEsol+U the crystal has no gap, so it screens a steady field completely.", "The remaining notes are on the crystal's structure and ground state.", "The crystal's relaxation moved far from the starting structure.", "The magnetic order is undecided, since the lowest states are too close to rank with confidence.", "Calculated moments can open a gap as narrow as this crystal's in one that is really a metal, as r²SCAN's do in TaSe₂, though a real gap may also be wider."]}, "run_times": {"this_property": ["r²SCAN+U+rVV10 single point, 12 runs (9 atoms, spin-polarised): from 7 s (36 k-points, light settings) to 24 s (98 k-points) on 4 vCPUs (AMD EPYC), summing to 2.6 min.", "r²SCAN+U+rVV10 search for the lowest filling of the orbitals, 2 runs (9 atoms, 25 k-points, spin-polarised, light settings): 8 to 9 s each on 4 vCPUs (AMD EPYC).", "r²SCAN+U+rVV10 relaxation, 3 runs (9 atoms, spin-polarised): from 13 s (576 k-points, 2 steps) to 16 s (288 k-points, 5 steps) on 16 vCPUs (AMD EPYC), summing to 43 s.", "PBEsol+U single point, 12 runs (9 atoms, spin-polarised): from 5 s (36 k-points, light settings) to 14 s (98 k-points) on 4 vCPUs (AMD EPYC), summing to 1.7 min.", "PBEsol+U search for the lowest filling of the orbitals, 2 runs (9 atoms, 25 k-points, spin-polarised, light settings): 3 to 55 s each on 4 vCPUs (AMD EPYC).", "PBEsol+U relaxation, 2 runs (9 atoms, spin-polarised): 11 s (576 k-points, 3 steps) and 16 s (288 k-points, 8 steps) on 16 vCPUs (AMD EPYC).", "PBEsol+U single point with band energies, 2 runs (9 atoms, 576 k-points, spin-polarised): 16 s (bands at 168 k-points) and 27 s (bands at 439 k-points) on 16 vCPUs (AMD EPYC).", "PBEsol+U single point with band energies (9 atoms, 576 k-points, bands at 16 k-points, spin-polarised): 14 s on 4 vCPUs (AMD EPYC).", "Together these used 53 vCPU-minutes."]}}